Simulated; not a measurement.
{"formula": "Na3CoMn3S8", "space_group": "R-3m", "property": "band gap", "method": {"name": "HSE06, without phonons or spin–orbit coupling", "program": "dft", "known_error": "In our tests HSE06 left no gap in two magnets that are measured to have one of about 1 eV or more."}, "notes": ["The calculation keeps the crystal's symmetry, so it could miss a gap that needs orbitals or charges to order, or atoms to pair.", "The remaining notes are on the crystal's structure and ground state.", "Without a U, r²SCAN can turn an insulating sulfide or selenide with moments into a metal, as r²SCAN did GaV₄S₈ in our tests, though most such metals had no gap in HSE06 either.", "r²SCAN can give a metal moments that are too large, or that the real one lacks, and can choose the wrong order."], "caution": "The crystal's structure or ground state is in some doubt; see the notes after the results.", "structure": {"cell": {"a": 6.967, "c": 19.944}, "sites": [["Na", "9d", 0.5, 0, 0.5], ["Co", "3a", 0, 0, 0], ["Mn", "9e", 0.5, 0, 0], ["S", "6c", 0, 0, 0.2659], ["S", "18h", 0.1594, 0.8406, 0.0636]], "relaxed_in": "r²SCAN", "starting_structure": "a calculated one from the Alexandria database"}, "values": {"band_gap_eV": 0.0}, "ground_state": {"method": "r²SCAN", "program": "dft", "energy_above_hull_meV_per_atom": 41, "band_gap_eV": 0.0, "magnetic_order": "ferrimagnetic"}, "notes_on_the_results": {"notes": ["Neither spin has a gap at the Fermi level in HSE06.", "The remaining notes are on the crystal's structure and ground state.", "In its magnetic order, a distortion strains the crystal by up to 0.8% and shifts atoms by up to 0.04 Å, which is averaged out in the structure that is given."]}, "run_times": {"this_property": ["HSE06 single point with band energies, 2 runs (15 atoms, 60 k-points, bands at 11 k-points, spin-polarised): 93 s to 3.0 min each on 16 vCPUs (Intel Xeon).", "PBEsol+U single point, 6 runs (15 atoms, 12 k-points, spin-polarised): 5 to 40 s each on 4 vCPUs, summing to 93 s.", "PBEsol+U search for the lowest filling of the orbitals (15 atoms, 12 k-points, spin-polarised, light settings): 20 s on 4 vCPUs (AMD EPYC).", "Together these used 81 vCPU-minutes."]}}